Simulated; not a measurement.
{"formula": "FeCoNi3", "space_group": "Cmcm", "property": "relaxed structure and formation energy", "method": {"name": "r²SCAN", "program": "dft", "known_error": "On magnetic metals in our tests, it missed measured formation enthalpies by 0.08 eV per atom and volumes by 2% on average. Its competing phases and elements may have used any of our builds. Put on one zero, their energies agreed within 0.13 meV per atom in nine of ten, but about one magnetic run in fifty ended in another state."}, "notes": ["A learned potential took the relaxation's first steps, and DFT finished it. No distortion of lower symmetry was looked for, except any that an order of spins or orbitals brings, so the crystal may be unstable against one.", "The hull is built from a list of measured and predicted phases of these elements, in the same method. Most of those were relaxed by a learned potential and then loosely by DFT, which in a few left the potential's cell as it was.", "In our tests the cohesive energies of 22 transition metals missed by 0.4 eV per atom on average, and a compound carries its elements' errors in proportion.", "The states at the Fermi level are averaged over about 0.1 eV.", "A label such as Ni1 counts that element's sites, in the structure's order.", "The formation energy is relative to ferromagnetic bcc Fe, ferromagnetic fcc Co (lower in r²SCAN than its usual form) and ferromagnetic fcc Ni.", "Our list of phases has no other structure of this formula, so none was compared.", "r²SCAN puts the magnetic metals Cr, Fe and Co too low in energy beside many of their compounds, so one that has been made can seem unstable, most of all where that element is among its competing phases. In our tests, the formation energies of CoSb, Co₂P, Zr₂Co, HfCo₂, FeGe, FeSi and Cr₃Si lay about 0.1 to 0.2 eV per atom above measured ones, but those of Pt's alloys with Cr or Fe (CrPt₃, FePt, FePt₃ and Fe₃Pt) lay about as far below.", "r²SCAN can give a metal moments that are too large, or that the real one lacks, and can choose the wrong order."], "structure": {"cell": {"a": 3.563, "b": 17.365, "c": 3.497}, "sites": [["Fe", "4c", 0, 0.1496, 0.25], ["Co", "4c", 0, 0.9508, 0.25], ["Ni", "4c", 0, 0.3508, 0.25], ["Ni", "4c", 0, 0.5494, 0.25], ["Ni", "4c", 0, 0.7496, 0.25]], "relaxed_in": "r²SCAN", "before_relaxation": {"source": "a calculated one from the Alexandria database", "space_group": "Cmcm", "cell": {"a": 3.583, "b": 17.498, "c": 3.532}, "sites": [["Fe", "4c", 0, 0.15, 0.25], ["Co", "4c", 0, 0.9505, 0.25], ["Ni", "4c", 0, 0.3516, 0.25], ["Ni", "4c", 0, 0.5493, 0.25], ["Ni", "4c", 0, 0.7496, 0.25]]}}, "values": {"formation_energy_eV_per_atom": -0.083, "energy_above_hull_meV_per_atom": 25, "cohesive_energy_eV_per_atom": 4.75, "band_gap_eV": 0.0, "states_at_fermi_level_per_eV_per_atom": 0.6, "unenhanced_sommerfeld_coefficient_mJ_per_K2_per_mol_of_atoms": 1.41, "density_g_per_cm3": 8.93, "volume_Å3_per_atom": 10.82, "magnetic_order": "ferromagnetic", "kind_of_order_is_decided_in_this_method": true, "net_moment_μB_per_formula_unit": 6.93, "dimensions_of_bonding": 3, "is_polar": false, "nearest_neighbours_Å": {"Co–Co": 2.44, "Ni–Ni": 2.45, "Fe–Co": 2.47}, "neighbours": {"Fe": "2 Co at 2.47 Å and 10 Ni (2 at 2.47, 4 at 2.49 and 4 at 2.50 Å) [cuboctahedron]", "Co": "2 Co at 2.44 Å, 2 Fe at 2.47 Å and 8 Ni (2 at 2.47, 2 at 2.49 and 4 at 2.50 Å) [cuboctahedron]", "Ni1": "6 Ni (2 at 2.46, 2 at 2.47 and 2 at 2.50 Å), 2 Co at 2.49 Å and 4 Fe at 2.50 Å [cuboctahedron]", "Ni2": "4 Ni (2 at 2.45 and 2 at 2.46 Å), 6 Co (2 at 2.47 and 4 at 2.50 Å) and 2 Fe at 2.49 Å [cuboctahedron]", "Ni3": "8 Ni (2 at 2.47 and 6 at 2.50 Å) and 4 Fe (2 at 2.47 and 2 at 2.49 Å) [cuboctahedron]"}, "shortest_distances_of_other_pairs_Å": {"Fe–Fe": 3.5}, "lowest_mixture_of_other_formulas": [{"formula": "FeNi3", "space_group": "Pm-3m", "share_of_atoms": 0.72, "formation_energy_eV_per_atom": -0.13, "structure_is_from": "the Materials Project"}, {"formula": "Co3Ni", "space_group": "P6_3/mmc", "share_of_atoms": 0.24, "formation_energy_eV_per_atom": -0.021, "structure_is_from": "the Materials Project"}, {"formula": "FeCo", "space_group": "Pm-3m", "share_of_atoms": 0.04, "formation_energy_eV_per_atom": -0.219, "structure_is_from": "the Materials Project"}], "energy_above_that_mixture_meV_per_atom": 25}, "notes_on_the_results": {"notes": ["The relaxed crystal is itself among the listed phases, one from Alexandria."]}, "run_times": {"relaxation_and_ground_state": ["The learned potential PET-OMat, first guess at the structure, which DFT may not use (10 atoms): 7 s on 4 vCPUs (Intel Xeon).", "r²SCAN single point, 20 runs: from 9 s (10 atoms, 432 k-points, light settings) to 9.8 min (20 atoms, 240 k-points, spin-polarised, light settings) on 4 vCPUs, summing to 39 min.", "r²SCAN single point (20 atoms, 392 k-points, spin-polarised): 19 s on 16 vCPUs (AMD EPYC).", "r²SCAN relaxation (10 atoms, 432 k-points, spin-polarised, 5 steps): 4 s on one H100 GPU.", "r²SCAN relaxation, 2 runs (spin-polarised, 5 steps): 96 s (20 atoms, 216 k-points) and 6.3 min (10 atoms, 800 k-points) on 4 vCPUs.", "r²SCAN single point, 3 runs (spin-polarised, light settings): from 65 s (10 atoms, 432 k-points) to 3.1 min (20 atoms, 240 k-points) on 4 vCPUs (Intel Xeon 6975P-C), summing to 7.1 min.", "r²SCAN relaxation, with its SCF unconverged (20 atoms, 216 k-points, spin-polarised): 14 min on 4 vCPUs (Intel Xeon Platinum 8488C).", "r²SCAN relaxation (20 atoms, 216 k-points, spin-polarised, 6 steps): 16 min on 32 vCPUs (AMD EPYC).", "r²SCAN single point with band energies (10 atoms, 800 k-points, bands at 346 k-points, spin-polarised): 77 s on 4 vCPUs (Intel Xeon 6975P-C).", "Together these used 13 vCPU-hours and 4 s of an H100."]}}